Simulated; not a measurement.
{"formula": "La2RhAu", "space_group": "Amm2", "property": "surface energy and work function", "of": {"face": "(1 0 0)", "termination": "half a plane of LaRh, with LaAu at 2.30 Å beneath it as cut"}, "method": {"name": "r²SCAN on a slab", "program": "dft", "known_error": "In our r²SCAN tests, work functions were 0.2 eV too low on average and up to 0.7 (37 faces of 16 crystals), and five elements' mean surface energies within 21% of measurement; compounds' are untested."}, "notes": ["The surface stress is rough: in our test on one face of a metal, it went from 0.8 to 1.9 N/m with the mesh and the thickness.", "The cut leaves half of one plane on each side, and a face that ends in a whole plane can have very different values.", "The cut breaks 13.4 La–La (3.86 to 3.87 Å), 13.4 La–Rh (3.11 to 3.48 Å), 8.9 La–Au (3.19 Å) and 4.5 Rh–Au (3.06 Å) bonds per nm², for the two new faces together.", "The slab is bare and stoichiometric. A learned potential (PET-OMat) chose its cut and starting positions, from which r²SCAN relaxed it. A reconstruction may have been missed, and no other thickness was tried.", "The values leave out spin–orbit coupling."], "structure": {"cell": {"a": 4.601, "b": 4.133, "c": 10.831}, "sites": [["La", "2a", 0, 0, 0], ["La", "2b", 0.5, 0, 0.2857], ["Rh", "2a", 0, 0, 0.7584], ["Au", "2b", 0.5, 0, 0.5718]], "relaxed_in": "r²SCAN", "starting_structure": "a calculated one from the Alexandria database", "slab": {"atoms": 24, "thickness_A": 13.8, "surface_cell": {"a": 5.8, "b": 8.27, "gamma": 69.1}}}, "values": {"surface_energy_J_per_m2": 0.96, "work_function_eV": 2.62, "tensile_surface_stress_averaged_over_directions_N_per_m": 0.9, "outer_atoms_move_out_from_slab_middle_A": {"Rh": -0.33, "La": -0.1}}, "ground_state": {"method": "r²SCAN", "program": "dft", "energy_above_hull_meV_per_atom": 15, "magnetic_order": "none"}, "notes_on_the_results": {"notes": ["Another cut of this face gives 0.94 J/m², as the mean of its two sides.", "The remaining notes are on the crystal's structure and ground state.", "Another structure of this formula, one from Alexandria in space group P2_1/m, lies 10 meV per atom below the crystal."]}, "run_times": {"this_property": ["The learned potential PET-OMat, first guess at the structure, which DFT may not use (4 atoms): 19 s on 4 vCPUs (AMD EPYC).", "The learned potential PET-OMat, screening and relaxations of candidate slabs, 3 runs (at most 112 atoms): from 33 s (1 face) to 1.9 min (13 faces) on 16 vCPUs, summing to 3.1 min.", "r²SCAN relaxation in a fixed cell, 5 runs (cell with vacuum): from 24 s (12 atoms, 72 k-points, 5 steps) to 1.8 min (20 atoms, 42 k-points, 5 steps) on 16 vCPUs, summing to 5.5 min.", "r²SCAN single point, 7 runs: from 23 s (12 atoms, 168 k-points, cell with vacuum) to 2.2 min (24 atoms, 70 k-points, cell with vacuum) on 16 vCPUs, summing to 6.2 min.", "r²SCAN single point, 2 runs (4 atoms): 1.8 min (2,016 k-points) and 2.0 min (1,980 k-points) on 4 vCPUs (Intel Xeon).", "Together these used 4.2 vCPU-hours.", "These runs were for 5 cuts of its faces together."]}}